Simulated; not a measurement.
{"formula": "Nd10OSe14", "space_group": "I4_1/acd", "property": "relaxed structure and ground state", "method": {"name": "SCAN", "program": "VASP 6.6.1", "in_general": "The crystal is relaxed with density functional theory in VASP, a plane-wave PAW code, using SCAN, a meta-GGA functional, with spin. DFT starts from a learned potential's guess (PET-MAD or PET-OMat) where that lies near the starting structure, and from the starting structure too where the guess goes far. A few collinear magnetic orders are tried wherever a moment survives, and the relaxation keeps the starting symmetry unless such an order lowers it. All this is at 0 K, for perfectly ordered crystals, without zero-point energy, spin–orbit coupling, a Hubbard U or long-range dispersion forces. VASP gives the energies, forces and stresses, and our own optimiser moves the atoms and the cell, with the stress corrected for the finite cutoff.", "caveats": ["Holding 4f in the core can leave false steps in formation energy against La and Lu, which keep it in the valence. We haven't measured them in SCAN. A frozen 4f shell overstates the lanthanides' contraction. In our r²SCAN tests against measured cells, insulators' volumes were typically 2% too large with Pr or Nd and 1 to 2% too small with Dy to Tm, against 0.5% too large with Y, La or Lu.", "Our PAW files hold the 4f electrons of Nd in the core, as those of a trivalent ion, so its 4f moments and levels are left out unless a method treats that shell by name."]}, "notes": ["Nd is calculated as trivalent, with its 4f electrons held in the core, so their moment and levels are left out.", "Holding 4f in the core can leave false steps in formation energy against La and Lu, which keep it in the valence. We haven't measured them in SCAN. A frozen 4f shell overstates the lanthanides' contraction. In our r²SCAN tests against measured cells, insulators' volumes were typically 2% too large with Pr or Nd and 1 to 2% too small with Dy to Tm, against 0.5% too large with Y, La or Lu."], "structure": {"origin_choice": 2, "cell": {"a": 15.69, "c": 20.771}, "sites": [["Nd", "16f", 0.134, 0.384, 0.125], ["Nd", "32g", 0.0052, 0.1213, 0.8096], ["Nd", "32g", 0.1292, 0.0274, 0.0474], ["O", "8a", 0, 0.25, 0.375], ["Se", "16e", 0.3526, 0, 0.25], ["Se", "32g", 0.0231, 0.1183, 0.5029], ["Se", "32g", 0.0384, 0.07, 0.1719], ["Se", "32g", 0.1554, 0.072, 0.9067]], "relaxed_in": "SCAN", "starting_structure": "a measured one from the Crystallography Open Database", "before_relaxation": {"space_group": "I4_1/acd", "origin_choice": 2, "cell": {"a": 15.598, "c": 20.629}, "sites": [["Nd", "16f", 0.1338, 0.3838, 0.125], ["Nd", "32g", 0.0046, 0.1208, 0.8093], ["Nd", "32g", 0.1296, 0.0269, 0.0474], ["O", "8a", 0, 0.25, 0.375], ["Se", "16e", 0.354, 0, 0.25], ["Se", "32g", 0.0225, 0.1188, 0.5024], ["Se", "32g", 0.0388, 0.0706, 0.1716], ["Se", "32g", 0.157, 0.0711, 0.9073]]}}, "values": {"volume_Å3_per_atom": 25.57, "density_g_per_cm3": 6.66, "formation_energy_eV_per_atom": -2.25, "band_gap_eV": 1.74, "least_direct_gap_eV": 1.77, "magnetic_order_without_4f_moments": "none"}, "measured": ["The calculation began from the structure of COD 1508489 (Weber et al., Crystals, 2012, doi:10.3390/cryst2031136)."], "notes_on_the_results": {"notes": ["Relaxed Nd₁₀OSe₁₄: space group I4_1/acd, 100 atoms in the primitive cell, 25.57 Å³ per atom, 6.66 g/cm³", "Neighbours: Nd1 has 8 Se at 2.96 to 3.18 Å. Nd2 has 1 O at 2.43 Å and 7 Se at 2.89 to 3.46 Å [1 more Se at 4.04 Å]. Nd3 has 8 Se (7 at 2.93 to 3.07 and 1 at 3.58 Å) and 1 Nd at 3.83 Å. O has 4 Nd at 2.43 Å. Se1 has 6 Nd (2 at 2.95 and 4 at 3.18 Å). Se2 has 5 Nd (4 at 2.89 to 3.07 and 1 at 3.46 Å). Se3 has 5 Nd at 2.96 to 3.10 Å. Se4 has 6 Nd (5 at 2.99 to 3.20 and 1 at 3.58 Å).", "Formation energy: −2.250 eV per atom, from double hcp Nd (space group P6_3/mmc), O₂ molecules and trigonal Se (space group P3_121).", "Magnetism: no moments survive from a start with parallel spins. Nd's 4f moment is left out, since its 4f electrons are held in the core.", "Band gap (SCAN): 1.74 eV, indirect, from Γ to a point near k = (0, 0, 0.33). At their nearest, the two edges' k-points lie 0.10 Å⁻¹ apart. The least direct gap is 1.77 eV, at Γ. Here k is in the reciprocal axes of the conventional cell."]}, "run_times": {"this_calculation": ["The learned potential PET-OMat, first guess at the structure, which DFT may not use (100 atoms): 11 s on 4 vCPUs (AMD EPYC).", "VASP, SCAN single point, 2 runs (100 atoms): 47 min (2×2×2 k-mesh) and 2.5 h (4 k-points, spin-polarised, light settings) on 16 vCPUs (Intel Xeon).", "The learned potential PET-OMat, finite-difference Hessian to precondition DFT's relaxation (100 atoms): 17 s on 4 vCPUs (AMD EPYC).", "VASP, SCAN relaxation (100 atoms, 4 k-points, 3 steps): 2.0 h on 16 vCPUs (Intel Xeon).", "VASP, SCAN single point with band energies (100 atoms, 4 k-points, bands at 39 k-points): 4.1 h on 16 vCPUs (Intel Xeon).", "Together these used 151 vCPU-hours."]}}